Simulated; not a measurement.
{"formula": "Ca2Ni3IrAs4", "space_group": "P-4m2", "property": "magnetic ground state among collinear orders", "method": {"name": "r²SCAN", "program": "dft", "known_error": "On metals of V to Ni other than oxides and halides in our tests, it told rightly whether a magnet has a net moment or is an antiferromagnet in 82 of 96, made strong magnets' net moments 14% too large on average, and gave moments to 13 of 22 that have no magnetic order. Its competing phases and elements may have used any of our builds. Put on one zero, their energies agreed within 0.13 meV per atom in nine of ten, but about one magnetic run in fifty ended in another state."}, "notes": ["The moments are spins alone, and a site's is that within a sphere whose radius is about 0.4 of its atom's shortest bond.", "A label such as Ni1 counts that element's sites, in the structure's order.", "The values with spin–orbit coupling rest on a further run, with no atom moved and the spins started along c. All the others leave it out.", "Moments that are too large can reverse the polarisation's sign, as they do in iron.", "In our tests r²SCAN made most magnetic metals' net moments too large, a few by over half. A weak moment can be several times too large, and even a large one may not be real."], "caution": "Some of these results are doubtful; see the notes after them.", "values": {"magnetic_order": "ferromagnetic", "kind_of_order_is_decided_in_this_method": false, "net_moment_μB_per_formula_unit": 0.78, "magnetisation_T": 0.055, "site_moments_μB": {"Ni1": 0.53, "Ir": 0.21}, "spin_polarisation_at_fermi_level_percent": -11, "with_spin_orbit": {"sizes_of_spin_moments_μB": {"Ni": {"from": 0.02, "to": 0.5}, "Ir": 0.18}, "net_spin_moment_μB_per_formula_unit": 0.66}, "without_it_on_the_same_k_points": {"sizes_of_spin_moments_μB": {"Ni": {"from": 0.02, "to": 0.54}, "Ir": 0.21}, "net_spin_moment_μB_per_formula_unit": 0.76}, "list_of_orders": [{"order": "spins opposed in none of the Ni1–Ni1 pairs at 4.12 Å and all at 9.73 Å", "energy_meV_per_magnetic_atom": -4.0}, {"order": "spins opposed in all of the Ni1–Ni1 pairs at 4.12 Å and none at 9.73 Å (no moment on Ir)", "energy_meV_per_magnetic_atom": -3.2}, {"order": "parallel spins", "energy_meV_per_magnetic_atom": 0}, {"order": "spins opposed in all of the Ni1–Ni1 pairs at 4.12 Å and all at 9.73 Å (no moment on Ir)", "energy_meV_per_magnetic_atom": 3.4}]}, "structure": {"cell": {"a": 4.119, "c": 9.752}, "sites": [["Ca", "2g", 0, 0.5, 0.2551], ["Ni", "1a", 0, 0, 0], ["Ni", "2g", 0, 0.5, 0.62], ["Ir", "1b", 0.5, 0.5, 0], ["As", "1c", 0.5, 0.5, 0.5], ["As", "1d", 0, 0, 0.5], ["As", "2g", 0, 0.5, 0.8581]], "relaxed_in": "r²SCAN", "starting_structure": "a calculated one from the Alexandria database"}, "ground_state": {"method": "r²SCAN", "program": "dft", "energy_above_hull_meV_per_atom": 35}, "notes_on_the_results": {"notes": ["By their coarse meshes of k-points, the list's energies can be several meV off.", "The polarisation is averaged over about 0.1 eV, and is negative since it favours the minority spin.", "The magnetic order is undecided, since the lowest states are too close to rank with confidence. One of them has opposed spins and no net moment, and the values are for another.", "No state is clearly lower than this one, of those found from ten collinear starts. The list's distances and energies, per magnetic atom, are from rougher runs with fewer k-points, on the structure relaxed from parallel spins. With the two compared states relaxed and with the full k-points, the lowest of them lies 0.6 meV per magnetic atom below this state, which is too little to count. The list leaves out further states, from +3.8 up. The atoms that count as magnetic here are 1/3 of the Ni."]}}